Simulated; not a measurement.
{"formula": "Ba2CoSbO6", "space_group": "C2/m", "property": "effective masses", "method": {"name": "r²SCAN+U without spin–orbit coupling or phonons, as the bare bands' conductivity masses, averaged over each edge's carriers at 300 K", "program": "The DFT code and BoltzTraP2 26.3.1", "known_error": "We have no test on magnets or on bands as narrow as its electrons' and holes', whose masses depend strongly on the functional and the U, and whose real carriers often hop as small polarons."}, "notes": ["A carrier's mass is the harmonic mean over directions.", "The distance to the next band is the least at one k-point, among the states within 0.1 eV of the edge.", "The moments are held in their order, which a real crystal may have lost at 300 K. Another order, even of nearly the same energy, can halve or double a heavy mass.", "Values are capped at 50 mₑ. A heavier mass is only rough, and the interpolation's noise can make it far too light.", "These masses can depend strongly on the U, and with the same U two codes differed by a quarter in one of our tests. Real carriers in such a crystal may hop as small polarons, which are left out.", "The remaining notes are on the crystal's structure and ground state.", "In our tests on oxides, the gap in r²SCAN with a U missed measured ones by 0.5 eV on average, and was about as often too wide as too narrow.", "r²SCAN+U can choose the wrong magnetic order, or give one to a crystal that really has none."], "caution": "Some of these results are doubtful; see the notes after them.", "values": {"electron_mass_mₑ": 31, "electron_masses_by_direction_mₑ": {"along b": 11, "at 5° from a": "over 50", "at 5° from the normal to the ab plane": "over 50"}, "electron_density_of_states_mass_mₑ": 15, "effective_density_of_conduction_states_at_300_K_per_cm3": 1.4e+21, "distance_to_the_next_conduction_band_of_its_spin_eV": 0.0, "hole_mass_mₑ": 6.1, "hole_masses_by_direction_mₑ": {"at 3° from [101]": 3.7, "at 4° from [10−1]": 7.9, "along b": 10}, "hole_density_of_states_mass_mₑ": 5.8, "effective_density_of_valence_states_at_300_K_per_cm3": 3.5e+20, "distance_to_the_next_valence_band_of_its_spin_eV": 0.0}, "structure": {"cell": {"a": 9.926, "b": 5.833, "c": 10.168, "beta": 110.03}, "sites": [["Ba", "4i", 0.1295, 0, 0.396], ["Ba", "4i", 0.2921, 0, 0.8597], ["Co", "2a", 0, 0, 0], ["Co", "2d", 0, 0.5, 0.5], ["Sb", "4i", 0.4038, 0, 0.2288], ["O", "4i", 0.1916, 0, 0.1287], ["O", "4i", 0.3956, 0, 0.6302], ["O", "8j", 0.0584, 0.2552, 0.8845], ["O", "8j", 0.1207, 0.278, 0.6285]], "relaxed_in": "r²SCAN+U (U = 2.3 eV on Co)", "starting_structure": "a guess, made by putting other elements into another crystal's structure, and relaxing or resizing it with learned potentials"}, "ground_state": {"method": "r²SCAN+U", "program": "dft", "energy_above_hull_meV_per_atom": 0, "magnetic_order": "antiferromagnetic"}, "notes_on_the_results": {"notes": ["Electrons: 10.6 mₑ along b, 360 at 5° from a and 2200 at 5° from the normal to the ab plane, with a harmonic mean of 30.8. Their density-of-states mass, with all bands and valleys, is 14.9 mₑ. At the edge's own wavevector, the next band of its spin lies 0.08 eV higher. Among the states within 0.1 eV of the edge, that vertical distance falls to zero.", "The gap of these bands, 1.36 eV, is well under HSE06's, 2.63, but HSE06 can overstate the gaps of such compounds, so either may be the nearer.", "The magnetic cell is twice as large as the crystal's primitive cell. That folds the bands, so the next band can be the same one, brought from another wavevector.", "The remaining notes are on the crystal's structure and ground state.", "In r²SCAN+U, a start with 1 of a cell's 2 Co atoms switched from high to low spin, beside the 1 that is at low spin in the ground state too, relaxes to about 500 meV per switched Co above the ground state.", "In r²SCAN+U, the closest state found with a higher spin on some of its Co lies 727 meV per such Co above the ground state. The balance between spin states depends strongly on the U, so the real crystal may be in another.", "Its competing phases had fewer starts in their searches, so one with Co may have a lower state too, which would raise the energy above the hull."]}, "run_times": {"this_property": ["r²SCAN+U single point with band energies, 8 runs (40 atoms, 80 k-points, spin-polarised): from 38 s (bands at 1 k-point) to 6.2 min (bands at 160 k-points) on 16 vCPUs (Intel Xeon), summing to 23 min.", "BoltzTraP2, band interpolation and Boltzmann transport (40 atoms, 22 bands, 290 irreducible k-points): 8 s on 4 vCPUs (AMD EPYC).", "Together these used 6.2 vCPU-hours."]}}